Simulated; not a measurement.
{"formula": "BaZn2(AsO4)2", "space_group": "P2_1/c", "property": "refractive index and optical absorption", "method": {"name": "r²SCAN by independent particles, moved to HSE06's gap, without excitons, local fields, phonons or spin–orbit coupling", "program": "dft", "known_error": "In our tests on 54 crystals with direct gaps over 1.2 eV, it missed the refractive index measured below the gap by 3% on average, while Abbe numbers were about a quarter too high, and absorption near the edge was often only half the measured."}, "notes": ["The remaining notes are on the crystal's structure and ground state.", "The gap in r²SCAN is typically 20 to 30% too narrow, by our tests."], "values": {"refractive_index_at_long_wavelengths": 1.67, "electronic_permittivity": 2.79, "refractive_index_at_589_nm": 1.69, "refractive_index_at_589_nm_by_polarisation": {"at 11° from c": 1.68, "at 13° from a": 1.69, "along b": 1.69}, "birefringence_at_long_wavelengths": 0.01, "birefringence_at_589_nm": 0.01, "abbe_number": 50, "onset_of_direct_absorption_at_1_per_μm_eV": 5.52, "onset_above_band_gap_eV": 0.32, "onset_of_direct_absorption_at_10_per_μm_eV": 6.07, "direct_absorption_at_589_nm_per_μm": 0, "efficiency_of_an_ideal_solar_cell_0.5_μm_thick_by_direct_absorption_percent": 0.0}, "structure": {"cell": {"a": 8.831, "b": 10.027, "c": 9.405, "beta": 91.41}, "sites": [["Ba", "4e", 0.2491, 0.0855, 0.1097], ["Zn", "4e", 0.0804, 0.6857, 0.0568], ["Zn", "4e", 0.4291, 0.0758, 0.7194], ["As", "4e", 0.0598, 0.0861, 0.7431], ["As", "4e", 0.4476, 0.7007, 0.067], ["O", "4e", 0.0093, 0.0638, 0.3076], ["O", "4e", 0.06, 0.1958, 0.6081], ["O", "4e", 0.0547, 0.6308, 0.6226], ["O", "4e", 0.2364, 0.08, 0.8174], ["O", "4e", 0.282, 0.6424, 0.0018], ["O", "4e", 0.4195, 0.1942, 0.5594], ["O", "4e", 0.4383, 0.6381, 0.6206], ["O", "4e", 0.4903, 0.1032, 0.2959]], "relaxed_in": "r²SCAN", "starting_structure": "a measured one from the Crystallography Open Database"}, "ground_state": {"method": "r²SCAN", "program": "dft", "energy_above_hull_meV_per_atom": 0, "magnetic_order": "none"}, "notes_on_the_results": {"notes": ["Every transition is moved up by 1.31 eV, which makes the least direct gap 5.20 eV, as in HSE06. That is also its band gap.", "The transition across r²SCAN's least direct gap, at Γ, is forbidden or nearly so: its Kane energy 2|p|²/m is under 0.01 eV. The first transition at that point whose mean Kane energy is 1 eV or more lies 0.30 eV higher.", "Direct absorption that is under 1 per μm, but can still matter in a thick piece, begins at the least direct gap of 5.20 eV.", "Some polarisation reaches 1 per μm at 5.49 eV, and at 5.58 eV all of them do, a spread of 0.09 eV. The first polarisation lies along b and the last nearly perpendicular to the bc plane, 90° apart.", "Up to 12 eV, the mean ε₂, smoothed, has a peak of 2.3 at 9.2 eV.", "The onsets share the error of HSE06's gap. In our tests on crystals other than halides to which it gave 4 to 6 eV, HSE06 missed 14 measured band gaps by 0.4 eV on average, nearly always too narrow, and 28 edges of absorption by as much, either way."]}, "run_times": {"this_property": ["HSE06 single point with band energies (52 atoms, 8 k-points, bands at 4 k-points): 67 s on 32 vCPUs (AMD EPYC).", "r²SCAN single point with independent-particle optics, 2 runs (52 atoms, 24 k-points): 34 s (1 k-point for the optics, 114 empty bands) and 40 min (190 empty bands) on 16 vCPUs (AMD EPYC).", "Together these used 11 vCPU-hours."]}}